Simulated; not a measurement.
{"formula": "Ca3TaN3", "space_group": "Cmcm", "property": "phonon spectrum", "method": {"name": "harmonic phonons by finite displacements in r²SCAN", "program": "The DFT code for the forces and phonopy 4.13 for the interpolation, with our own scripts for the force constants and sums", "known_error": "In our tests of r²SCAN on insulators without moments, the highest optical frequency at Γ, without any longitudinal shift, was typically 1.3% from the measured one (91 crystals) and the entropy at 298 K 1.2% (62), with nine in ten within about 6 and 4%, but one soft polar mode was 30% too low."}, "notes": ["The force constants are from frozen waves at 6 distinct wavevectors, on a superlattice that is at least 10 Å across.", "The LO–TO splitting is from Born charges and ε∞ found by perturbation theory with r²SCAN.", "The sums over the modes are given whether or not the crystal survives to each temperature, and leave out anharmonicity and thermal expansion.", "An instability between the calculated wavevectors could be missed, as could a weak one to a uniform strain.", "The Debye temperature is that of a Debye spectrum with the same mean frequency, and can lie far from the usual one, which rests on the sound waves.", "The dispersion's lines are in the reciprocal axes of the conventional cell, and run from Γ up to the wave that doubles the primitive cell. A point with * is interpolated, which is least sure for the lowest branches, and can make a real mode imaginary. At ζ = 0 the longitudinal modes have their shift for that direction.", "Wavevectors q are in the reciprocal axes of the conventional cell. After ≡ comes the shortest equivalent one.", "The values leave out spin–orbit coupling."], "structure": {"cell": {"a": 8.738, "b": 10.627, "c": 5.146}, "sites": [["Ca", "4c", 0, 0.107, 0.25], ["Ca", "8g", 0.2194, 0.3889, 0.25], ["Ta", "4c", 0, 0.6918, 0.25], ["N", "4c", 0, 0.874, 0.25], ["N", "8g", 0.2032, 0.6174, 0.25]], "relaxed_in": "r²SCAN", "starting_structure": "a calculated one, made by putting other elements into a structure from the Materials Project or the Crystallography Open Database and relaxing it with the learned potential PET-OMat"}, "values": {"has_imaginary_modes": false, "highest_frequency_cm-1": 804, "optical_frequencies_at_gamma_cm-1": [34, 92, 110, 130, 133, 161, 174, 183, 183, 188, 194, 194, 202, 202, 208, 211, 212, 231, 233, 241, 242, 251, 262, 275, 286, 289, 303, 312, 327, 345, 359, 440, 443, 627, 664, 668, 671, 797, 803], "frequencies_at_zone_boundary_cm-1": {"q = (1/2, 1/2, 0)": [54, 63, 72, 75, 114, 127, 132, 135, 148, 160, 185, 190, 193, 194, 197, 199, 217, 220, 221, 222, 230, 233, 246, 248, 250, 255, 263, 264, 292, 316, 317, 332, 342, 363, 437, 457, 642, 653, 691, 760, 788, 802], "q = (1, 0, 0) ≡ (0, 1, 0)": [76, 79, 81, 105, 127, 130, 137, 143, 149, 152, 155, 174, 206, 207, 208, 209, 214, 218, 219, 220, 229, 233, 238, 243, 247, 250, 254, 268, 269, 303, 316, 321, 385, 410, 414, 424, 630, 679, 680, 757, 789, 799], "q = (0, 0, 1/2)": [86, 86, 89, 89, 117, 117, 130, 130, 143, 143, 167, 167, 191, 191, 198, 198, 225, 225, 229, 229, 238, 238, 269, 269, 281, 281, 292, 292, 325, 325, 330, 330, 378, 378, 449, 449, 645, 645, 667, 667, 793, 793], "q = (1/2, 1/2, 1/2)": [92, 92, 100, 100, 128, 128, 139, 139, 158, 158, 167, 167, 187, 187, 197, 197, 215, 215, 229, 229, 244, 244, 261, 261, 280, 280, 307, 307, 322, 322, 335, 335, 355, 355, 438, 438, 648, 648, 702, 702, 785, 785], "q = (1, 0, 1/2)": [100, 100, 111, 111, 123, 123, 152, 152, 153, 153, 184, 184, 195, 195, 204, 204, 213, 213, 225, 225, 228, 228, 270, 270, 282, 282, 282, 282, 321, 321, 322, 322, 382, 382, 417, 417, 651, 651, 714, 714, 784, 784]}, "dispersion_cm-1": {"(ζ, 0, 0)": {"ζ = 0": [0, 0, 0, 34, 92, 110, 130, 151, 161, 174, 183, 183, 188, 194, 194, 202, 203, 208, 211, 231, 233, 241, 242, 244, 251, 263, 275, 286, 289, 303, 313, 327, 345, 359, 440, 487, 627, 664, 671, 759, 797, 803], "ζ = 1/2*": [59, 62, 83, 87, 99, 118, 126, 131, 154, 172, 176, 187, 193, 193, 200, 204, 216, 219, 221, 226, 226, 231, 244, 248, 255, 258, 263, 274, 280, 283, 321, 335, 358, 362, 444, 458, 640, 671, 674, 765, 789, 798], "ζ = 1": [76, 79, 81, 105, 127, 130, 137, 143, 149, 152, 155, 174, 206, 207, 208, 209, 214, 218, 219, 220, 229, 233, 238, 243, 247, 250, 254, 268, 269, 303, 316, 321, 385, 410, 414, 424, 630, 679, 680, 757, 789, 799]}, "(0, ζ, 0)": {"ζ = 0": [0, 0, 0, 34, 92, 110, 130, 133, 161, 174, 183, 188, 194, 194, 197, 203, 208, 211, 212, 217, 231, 233, 241, 242, 251, 262, 277, 286, 289, 312, 327, 345, 348, 359, 440, 443, 627, 668, 671, 751, 799, 803], "ζ = 1/2*": [50, 53, 76, 87, 89, 113, 130, 147, 148, 163, 179, 188, 198, 199, 204, 205, 209, 211, 213, 215, 230, 238, 238, 244, 252, 257, 261, 274, 296, 298, 320, 333, 364, 397, 423, 429, 632, 672, 674, 755, 793, 803], "ζ = 1": [76, 79, 81, 105, 127, 130, 137, 143, 149, 152, 155, 174, 206, 207, 208, 209, 214, 218, 219, 220, 229, 233, 238, 243, 247, 250, 254, 268, 269, 303, 316, 321, 385, 410, 414, 424, 630, 679, 680, 757, 789, 799]}, "(0, 0, ζ)": {"ζ = 0": [0, 0, 0, 34, 92, 110, 130, 133, 165, 174, 183, 183, 188, 194, 194, 202, 208, 211, 212, 231, 233, 241, 242, 251, 262, 263, 275, 286, 289, 303, 312, 327, 345, 359, 440, 443, 627, 664, 668, 671, 797, 803], "ζ = 1/4*": [53, 53, 62, 86, 106, 111, 125, 126, 155, 159, 173, 175, 187, 197, 198, 209, 213, 220, 223, 232, 234, 246, 257, 260, 265, 273, 277, 290, 312, 317, 326, 327, 347, 371, 444, 445, 632, 659, 665, 669, 793, 796], "ζ = 1/2": [86, 86, 89, 89, 117, 117, 130, 130, 143, 143, 167, 167, 191, 191, 198, 198, 225, 225, 229, 229, 238, 238, 269, 269, 281, 281, 292, 292, 325, 325, 330, 330, 378, 378, 449, 449, 645, 645, 667, 667, 793, 793]}}, "density_of_states": {"bin_width_cm-1": 50, "percent_of_modes": [1, 8, 12, 15, 19, 14, 9, 4, 5, 0, 0, 0, 3, 5, 2, 5, 0]}, "mean_frequency_cm-1": 295, "mean_frequency_by_element_cm-1": {"Ca": 206, "Ta": 159, "N": 430}, "debye_temperature_of_the_mean_frequency_K": 566, "widest_gap_cm-1": 140, "branch_groups": [{"branches": 36, "range_cm-1": [0, 487], "kinetic_energy_percent": {"Ca": 50, "N": 35, "Ta": 16}}, {"branches": 4, "range_cm-1": [627, 765], "kinetic_energy_percent": {"N": 90}}, {"branches": 2, "range_cm-1": [780, 804], "kinetic_energy_percent": {"N": 100}}], "zero_point_energy_meV_per_atom": 54.9, "vibrational_free_energy_meV_per_atom": {"50 K": 55, "100 K": 53, "200 K": 41, "298 K": 21, "600 K": -79, "1000 K": -268}, "vibrational_entropy_J_per_K_mol_atoms": {"50 K": 1.5, "100 K": 6.0, "200 K": 15.8, "298 K": 23.4, "600 K": 39.0, "1000 K": 51.3}, "isochoric_heat_capacity_J_per_K_mol_atoms": {"50 K": 3.5, "100 K": 10.3, "200 K": 17.5, "298 K": 20.6, "600 K": 23.6, "1000 K": 24.4}, "isochoric_specific_heat_at_298_K_J_per_g_K": 0.42, "mean_on_site_force_constant_N_per_m": {"Ca": 111, "Ta": 497, "N": 188}, "rms_displacement_along_one_axis_at_298_K_Å": {"Ca": 0.085, "Ta": 0.065, "N": 0.091}, "rms_displacement_along_one_axis_at_0_K_Å": {"Ca": 0.048, "Ta": 0.029, "N": 0.061}, "rms_displacement_by_axis_at_298_K_Å": {"Ca": {"a": 0.083, "b": 0.089, "c": 0.082}, "Ta": {"a": 0.065, "b": 0.064, "c": 0.066}, "N": {"a": 0.082, "b": 0.091, "c": 0.099}}}, "ground_state": {"method": "r²SCAN", "program": "dft", "energy_above_hull_meV_per_atom": 17, "magnetic_order": "none"}, "notes_on_the_results": {"notes": ["The optical frequencies at Γ are without the shift of the longitudinal modes, which takes none above the highest.", "The zone's boundary is listed only where a wave doubles the cell. The softest mode there has 46% of its kinetic energy on Ca, 41% on Ta and 13% on N.", "The remaining notes are on the crystal's structure and ground state.", "At its size, the gap in r²SCAN is typically 20 to 40% too narrow, by our tests, and can be under half the real one."]}, "run_times": {"this_property": ["r²SCAN single point (14 atoms, 128 k-points): 17 s on 4 vCPUs (AMD EPYC).", "r²SCAN single point, 58 runs: from 10 s (14 atoms, 128 k-points) to 29 s (28 atoms, 64 k-points) on 16 vCPUs (AMD EPYC), summing to 21 min.", "r²SCAN DFPT permittivity and Born charges with their ground state (14 atoms, 90 k-points, 250-point k-mesh for the density and further k-points of its own for the field's response): 1.9 min on 16 vCPUs (AMD EPYC).", "phonopy, phonon spectrum and thermal properties from given force constants (14 atoms): 3 s on 4 vCPUs (AMD EPYC).", "phonopy, phonon density of states from given force constants (14 atoms): 2 s on 4 vCPUs (AMD EPYC).", "phonopy, phonon dispersion from given force constants (14 atoms): 2 s on 4 vCPUs (AMD EPYC).", "Together these used 6.0 vCPU-hours."]}}